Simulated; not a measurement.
{"property": "adsorption energy beyond DFT", "adsorbate": "BCl3", "adsorbate_name": "boron trichloride", "adsorbate_formula": "BCl3", "surface": "a free monolayer of MoS₂", "series": ["Adsorption of chlorinating gases on a free monolayer of MoS₂, changing the gas", "Adsorption of compounds of B on a free monolayer of MoS₂, changing the ligands", "Adsorption of the compounds MCl3 on a free monolayer of MoS₂, changing the central atom M", "Adsorption of BCl3 on layered materials, changing the material"], "definition": "The energy of the slab with one adsorbate, less those of the relaxed clean slab and the free adsorbate, so that a negative one means binding. It has no zero-point, thermal or spin–orbit term.", "slab": "The sheet has the bulk crystal's lattice, and one atom is held so that it can't drift. Its cell has 32 S and 16 Mo, and one adsorbate on one side, which is 0.72 per nm².", "structures": "A value beyond DFT is from single points on r²SCAN+rVV10's lattice and structures, and not at its own minimum. The structure with the adsorbate is the lowest found in which it stays whole, from poses that learned potentials proposed. No atom of it is within bonding distance of the surface, and it has no ordinary hydrogen bond.", "methods": {"RPA": "Exact exchange and the RPA's correlation on PBEsol's orbitals, with PAW, cutoffs of 570 eV for the orbitals and 200 eV for the response, and the DFT code's own corrections for that cutoff and for the mesh. It takes the whole slab, without spin, in a cell 18 Å high, with the k-point (0.5, 0.5), and the free adsorbate in a box. rSE adds renormalised single excitations.", "the functionals": "Plane-wave PAW DFT, with a dipole correction and Gaussian smearing of 0.01 eV, extrapolated to none. r²SCAN+rVV10 relaxed the slabs at a cutoff of 570 eV with a shifted 2×2 mesh. rev-vdW-DF2, RPBE-D3, HSE06-D3 and ωB97M-V are self-consistent single points on those structures, at 510 eV (570 for ωB97M-V). D3 is the dftd3 library's, with zero damping for RPBE and Becke–Johnson damping for HSE06. The free adsorbate is in a box, at Γ. The DFT code's cutoffs are the middle of a smooth edge, and its single points have its search for lower electronic states. The slab's runs have no spin, and that with the adsorbate was tested for a magnetic state."}, "known_errors": {"beyond DFT": "This sort of face and adsorbate is unchecked against measurements. In 76 adsorptions on covalent faces, mostly weak ones (with a median of 0.4 eV), correcting a cluster to CCSD(T) moved RPA+rSE by 0.03 eV (6%) on average, and the RPA alone lay 0.09 eV (17%) from the result. In tests of convergence alone, a finer mesh or a higher response cutoff moved the RPA by 0.01 eV (1%) on average.", "the functionals": "Against 9 measured energies of hydrocarbons, N₂ and CO on graphite or graphene, r²SCAN+rVV10 passed our check. It missed them by 0.01 eV on average (3% of their mean), and changes between like cases by 0.02 eV (7%). The other methods' errors in the energies were 6% in rev-vdW-DF2 and 6% in RPBE-D3. None of those adsorbates had B or Cl, so this case counts as unchecked. In 76 adsorptions of molecules on silicon and, less often, its oxide and nitride, mostly weak ones, the mean differences from our values corrected to CCSD(T) were 8% (0.05 eV) for r²SCAN+rVV10, 10% for rev-vdW-DF2, 12% for ωB97M-V, 15% for RPBE-D3 and 17% for HSE06-D3. In 70 random cases, two searches that were at least as thorough as this one differed by over 0.05 eV in five (by up to 1.2 eV, or about 50%), and in a sixth only one of them found a minimum with the molecule whole. So a lower structure is missed in a few per cent or more. In 25 cases, 1.3 to 2 times the area moved the energy by 0.02 eV on average (1%), and 0.19 at most. In 27 cases on nine crystalline faces, a slab half as thick again moved it by 0.01 eV on average (1%) and 0.08 at most, but on rutile TiO₂(110) the thickness moved it by up to 0.3 eV (12%)."}, "adsorption_energy_eV": {"RPA+rSE": -0.35, "RPA": -0.31, "r²SCAN+rVV10": -0.36, "rev-vdW-DF2": -0.35, "RPBE-D3": -0.38, "HSE06-D3": -0.54, "ωB97M-V": -0.44}, "agreement": "All the methods agree on the sign.", "parts_of_RPA+rSE_eV": {"without_correlation": 0.34, "RPA_correlation": -0.65, "single_excitations": -0.04}, "structure": {"about": "In Å, from the slab's nearest atom, with z along the outward normal.", "cell_ang": [[12.693, 0.0, 0.0], [-6.346, 10.992, 0.0], [0.0, 0.0, 24.0]], "adsorbate": ["B 0.02 0.00 3.30", "Cl 1.53 0.87 3.31", "Cl -1.48 0.87 3.31", "Cl 0.02 -1.74 3.31"], "nearest_atoms_of_the_slab": ["S 0.00 0.00 0.00", "S 3.17 0.00 0.00", "S 1.59 -2.75 0.00", "S 1.59 2.75 0.00", "S -1.59 2.75 0.01", "S -1.59 -2.75 0.01", "S -3.17 0.00 0.01", "Mo 1.59 0.92 -1.55", "Mo 0.00 -1.83 -1.55", "Mo -1.59 0.92 -1.55"]}, "run_times": ["the RPA on PBEsol's orbitals, in the DFT code, 2 runs (48 to 52 atoms): 44 to 45 s each on one H200.", "the RPA on PBEsol's orbitals, in the DFT code (4 atoms): 23 s on one H100."]}